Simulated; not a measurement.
{"formula": "ZrSiO4", "space_group": "I4_1/amd", "property": "a dopant's or impurity's charge states, levels and formation energy", "of": {"defect": "Br on O's site"}, "series": ["Guests on O's site in ZrSiO4 (I4_1/amd)", "Br on O's site in different crystals"], "results": {"r²SCAN": {"method": {"name": "r²SCAN supercell at one k-point, searched from several starting structures in PBEsol, corrected for its size, and set against HSE06's band edges, with the energies of the states that are stable or nearly so from a larger supercell of 252 atoms", "program": "VASP 6.6.1 for the supercells and the alignment of the band edges, and our DFT code for the host's permittivities, gap in HSE06 and competing phases, with our own scripts for the search, the relaxations and the size correction", "known_error": "As it's run here, 16 levels of single donors were 0.12 eV from measured ones on average, or 39% of their mean depth. It gave no value for 4 more, which may be the harder ones. The tests of the method as it's run here weren't blind: the calculation, and our rules for which values count, were refined after results on those cases had been seen, though nothing was fitted to them. With earlier builds and no larger supercell, a blind test missed our pass mark on 20 donors, whose depths were 0.15 eV from measured ones on average (75% of the mean depth). Formation energies were checked only for 8 interstitial 3d metals in Si, and were 0.43 eV (16%) from measured ones on average, and mostly too low.", "formation_energies": "They are VASP's, all lowered by 0.14 eV, which is our DFT code's difference from it on single points at a charge of +1, each with its own elements. That is because VASP's PAW files here are lighter."}, "values": {"host_band_gap_in_HSE06_eV": 6.45, "stable_charges": [1, -1], "transition_levels": [{"charges": "+1/-1", "above_valence_band_eV": 4.86, "below_conduction_band_eV": 1.59}], "formation_energy_with_fermi_level_at_valence_band_top_eV": {"+1": 0.19, "0": 5.23, "-1": 9.91}, "formation_energy_with_fermi_level_in_mid_gap_eV": 3.41, "growth_for_these_energies": {"favours_the_defect": "most", "chemical_potentials_from_elements_at_0_K_eV": {"Br": -1.41, "O": -4.53}, "in_equilibrium_with": ["elemental Si", "solid ZrBr₄ (structure by analogy)"]}, "capture_of_a_carrier": {"charge_before": -1, "captures": "hole", "zero_phonon_line_eV": 4.68, "relaxation_energy_eV": 1.55, "mean_phonon_energy_meV": 83, "huang_rhys_factor": 18.6, "classical_barrier_to_nonradiative_capture_eV": 1.58, "emission_peak_if_radiative_eV": 3.13, "emission_width_at_300_K_eV": 0.88}}, "bader_charges": {"method": "Bader's partition of r²SCAN's density in our DFT code, on VASP's structures and spins, in units of e. They are usually much smaller than formal charges.", "by_the_cell's_charge": {"+1": {"guest": -0.66, "atom_that_it_replaces": -1.52, "nearest_neighbours": [{"element": "Zr", "count": 2, "mean_charge": 2.71, "in_the_perfect_crystal": 2.77}, {"element": "Si", "count": 1, "mean_charge": 3.26, "in_the_perfect_crystal": 3.32}]}, "−1": {"guest": -0.55, "atom_that_it_replaces": -1.52, "nearest_neighbours": [{"element": "Zr", "count": 2, "mean_charge": 2.68, "in_the_perfect_crystal": 2.77}, {"element": "Si", "count": 1, "mean_charge": 1.9, "in_the_perfect_crystal": 3.32}, {"element": "O", "count": 6, "mean_charge": -1.52, "in_the_perfect_crystal": -1.52}]}}}, "second_code": {"method": "Our DFT code repeated the stable states in r²SCAN as single points on VASP's structures and spins, with its own PAW files and its own energies of the elements. It then searched each for a lower electronic state, with the spin free and the atoms held. The structures, the band edges, any change in a larger supercell and any hydrogen-like estimate are taken from the first calculation, so those aren't checked.", "levels_above_valence_band": {"(+1/−1)": {"VASP_eV": 4.86, "dft_eV": 4.88, "difference_as_percent_of_the_gap": 0.3}}, "formation_energy_from_the_elements_in_mid_gap": {"VASP_eV": 6.68, "dft_eV": 6.54, "difference_as_percent": -2.1}, "search_by_charge": {"+1": "It found no state more than 0.05 eV lower.", "−1": "It found no state more than 0.05 eV lower."}}, "g0w0": {"method": "Our DFT code ran G₀W₀ from r²SCAN, without spin–orbit coupling, on the host's own cell, with a k-mesh of 3×3×3, and on the defect's closed shells, with the supercell's 96 sites and one k-point. A closed shell's quasiparticle gives the level with the atoms held, and our own code corrects that for the cell's size, taking its charge as a point. VASP's energy of the relaxation that follows is added where an electron leaves, and subtracted where one arrives. A level that takes several electrons at once is the mean of its steps. These levels weren't converged in the cell's size or checked against measurements, and a d or f level can depend strongly on the functional from which G₀W₀ starts.", "host's_gap_eV": 7.19, "levels": {"(+1/−1)": {"r²SCAN's_level_as_percent_of_HSE06's_gap": 75, "no_value_in_G₀W₀": "Some of the charge went to a band."}}}}, "HSE06": {"method": {"name": "HSE06 supercell at one k-point, with the atoms relaxed from where r²SCAN left them after a search in PBEsol, and corrected for its size, with r²SCAN's changes of energy in a larger supercell of 252 atoms", "program": "Our DFT code, after the semilocal runs in VASP 6.6.1, with our own scripts for the search, the relaxations and the size correction", "known_error": "As it's run here, 19 levels of single donors were 0.10 eV from measured ones on average, or 32% of their mean depth. It gave no value for 1 more, which may be the harder ones. The tests of the method as it's run here weren't blind: the calculation, and our rules for which values count, were refined after results on those cases had been seen, though nothing was fitted to them. With an earlier build of VASP, no larger supercell and the atoms held, a blind test missed our pass mark on 20 donors, whose depths were 0.13 eV from measured ones on average (59% of the mean depth)."}, "values": {"host_band_gap_eV": 6.46, "stable_charges": [1, -1], "transition_levels": [{"charges": "+1/-1", "above_valence_band_eV": 4.9, "below_conduction_band_eV": 1.56}]}}, "DD-RSH-CAM": {"method": {"name": "DD-RSH-CAM supercell at one k-point, with the atoms relaxed from where r²SCAN left them after a search in PBEsol, and corrected for its size, with r²SCAN's changes of energy in a larger supercell of 252 atoms", "program": "Our DFT code, after the semilocal runs in VASP 6.6.1, with our own scripts for the search, the relaxations and the size correction", "known_error": "As it's run here, 20 levels of single donors were 0.15 eV from measured ones on average, or 50% of their mean depth, and mostly too deep. The tests of the method as it's run here weren't blind: the calculation, and our rules for which values count, were refined after results on those cases had been seen, though nothing was fitted to them. With an earlier build of VASP, no larger supercell and the atoms held, a blind test missed our pass mark on 17 donors, whose depths were 0.19 eV from measured ones on average (79% of the mean depth)."}, "values": {"host_band_gap_eV": 8.0, "stable_charges": [1, -1], "transition_levels": [{"charges": "+1/-1", "above_valence_band_eV": 6.03, "below_conduction_band_eV": 1.96}]}}}, "formation_energy_from_the_elements_in_mid_gap": {"about": "The guest comes from its element at 0 K, and any atom that it replaces returns to its own, so no compound limits their chemical potentials. The Fermi level is in the middle of HSE06's gap, and each method has its own lowest charge there. The elements have r²SCAN's structures and magnetic orders in each method, but for weak moments and moves worth under 0.05 eV, and any change that r²SCAN found in a larger supercell is added in each. Unless it's noted otherwise, the r²SCAN and rev-vdW-DF2 values are VASP's, shifted by our DFT code's difference from it on single points in r²SCAN. The HSE06 value comes from the same code and supercells as its levels, with no dispersion forces. The rev-vdW-DF2 value comes from single points in VASP on r²SCAN's structures and spins, at each charge within 0.5 eV of the lowest in r²SCAN. HSE06's and rev-vdW-DF2's formation energies haven't been checked against measurements.", "r²SCAN": {"program": "VASP, shifted towards our DFT code", "charge": 1, "energy_eV": 6.54}, "HSE06": {"program": "our DFT code", "charge": 1, "energy_eV": 6.29, "by_charge_with_fermi_level_at_valence_band_top_eV": {"+1": 3.06, "−1": 12.86}}, "rev-vdW-DF2": {"program": "VASP, shifted towards our DFT code", "charge": 1, "energy_eV": 6.52}, "agreement": {"on_the_sign": "they agree", "spread_eV": 0.25, "spread_as_percent_of_the_mean_size": 4}}, "explaining_quantities": {"about": "These are for the first supercell, and the charges that came out stable, except those whose energy is only an estimate. Each functional relaxes from the last one's structure, and stops once it's predicted to gain under 8 meV more (16 in r²SCAN, after its first step), so distances may be a few hundredths of an Å off its own minimum, or still the last one's. One k-point can split bonds that should be equal, by as much as 6% for a soft centre in a narrow gap, and so a splitting of that size doesn't show a real distortion. A guest's move off its site may be false too. Orbitals are Kohn–Sham ones at the supercell's one k-point, which misses the band edges, and count from that functional's own valence-band top with no correction for the cell's charge, so they aren't transition levels. The nearest atoms needn't all be bonded.", "host_band_edges_on_r²SCAN's_structure_with_the_mean_potentials_aligned": {"r²SCAN": {"valence_band_top_eV": 0.0, "conduction_band_bottom_eV": 5.23}, "HSE06": {"valence_band_top_eV": -0.82, "conduction_band_bottom_eV": 5.63}}, "host_static_permittivity_in_r²SCAN_principal_values": [11.9, 12.6, 12.6], "r²SCAN": {"moments_and_shares": "within VASP's atomic spheres", "nearest_atoms_of_the_replaced_atom_Å": {"Si": [1.62]}, "by_charge": {"+1": {"nearest_atoms_Å": {"Si": [2.17], "Zr": [2.49, 2.67], "O": [2.69]}, "guest_off_its_site_Å": 0.44, "largest_move_of_a_host_atom_Å": 0.59, "the_cell's_moment_μB": 0, "highest_filled_orbital": {"eV": 0.04, "percent_on_the_guest": 10}, "lowest_empty_orbital": {"eV": 5.15, "percent_on_the_guest": 3}}, "-1": {"nearest_atoms_Å": {"Zr": [2.64], "O": [2.59, 2.76, 2.76, 2.82, 2.85, 2.85, 3.06, 3.07], "Si": [2.65]}, "guest_off_its_site_Å": 0.33, "largest_move_of_a_host_atom_Å": 1.2, "the_cell's_moment_μB": 0, "highest_filled_orbital": {"eV": 2.83, "percent_on_the_guest": 0}, "lowest_empty_orbital": {"eV": 5.21, "percent_on_the_guest": 0}}}}, "HSE06": {"moments_and_shares": "Hirshfeld's and Voronoi's, in our DFT code", "nearest_atoms_of_the_replaced_atom_Å": {"Si": [1.62]}, "by_charge": {"+1": {"nearest_atoms_Å": {"Si": [2.17], "Zr": [2.5, 2.66], "O": [2.67]}, "guest_off_its_site_Å": 0.42, "largest_move_of_a_host_atom_Å": 0.59, "the_cell's_moment_μB": 0, "highest_filled_orbital": {"eV": 0.1, "percent_on_the_guest": 21}, "lowest_empty_orbital": {"eV": 6.37, "percent_on_the_guest": 4}}, "-1": {"nearest_atoms_Å": {"Zr": [2.63], "O": [2.59, 2.75, 2.75, 2.81, 2.85, 2.85, 3.06, 3.06], "Si": [2.63]}, "guest_off_its_site_Å": 0.32, "largest_move_of_a_host_atom_Å": 1.19, "the_cell's_moment_μB": 0, "highest_filled_orbital": {"eV": 3.18, "percent_on_the_guest": 0}, "lowest_empty_orbital": {"eV": 6.44, "percent_on_the_guest": 0}}}}, "DD-RSH-CAM": {"moments_and_shares": "Hirshfeld's and Voronoi's, in our DFT code", "nearest_atoms_of_the_replaced_atom_Å": {"Si": [1.62]}, "by_charge": {"+1": {"nearest_atoms_Å": {"Si": [2.16], "Zr": [2.5, 2.65], "O": [2.66, 2.7]}, "guest_off_its_site_Å": 0.35, "largest_move_of_a_host_atom_Å": 0.59, "the_cell's_moment_μB": 0, "highest_filled_orbital": {"eV": 0.2, "percent_on_the_guest": 32}, "lowest_empty_orbital": {"eV": 7.89, "percent_on_the_guest": 4}}, "-1": {"nearest_atoms_Å": {"Zr": [2.63], "O": [2.6, 2.78, 2.78, 2.8, 2.85, 2.85, 3.06, 3.06], "Si": [2.64]}, "guest_off_its_site_Å": 0.3, "largest_move_of_a_host_atom_Å": 1.18, "the_cell's_moment_μB": 0, "highest_filled_orbital": {"eV": 3.64, "percent_on_the_guest": 0}, "lowest_empty_orbital": {"eV": 7.96, "percent_on_the_guest": 0}}}}}, "structure": {"host": {"relaxed_in": "r²SCAN", "relaxed_by": "our DFT code", "origin_choice": 2, "cell": {"a": 6.623, "c": 5.988}, "sites": [["Zr", "4a", 0, 0.75, 0.125], ["Si", "4b", 0, 0.25, 0.375], ["O", "16h", 0, 0.066, 0.1958]], "starting_structure": "a measured one from the Crystallography Open Database"}, "defect_in_r²SCAN": {"supercell_vectors_Å": [[6.623, -6.623, 5.988], [6.623, 6.623, 5.988], [-6.623, -6.623, 5.988]], "the_16_nearest_atoms_from_the_guest_by_charge_Å": {"+1": [["Si", 0.39, 1.83, 1.09], ["Zr", 0.43, -2.34, -0.71], ["Zr", 0.36, 1.35, -2.28], ["O", 0.45, 2.64, -0.27], ["O", 0.38, -0.82, -2.57], ["O", -0.87, -2.26, 1.3], ["O", -0.86, 1.69, 2.07], ["O", -1.74, 1.37, -1.76], ["O", -1.68, -2.1, -1.08], ["O", 1.59, -2.13, 1.26], ["O", -2.91, 0.09, 0.42], ["O", 1.62, 1.52, 2.02], ["Si", 0.37, -2.07, 2.34], ["O", 2.41, 1.27, -1.71], ["Si", -2.95, 1.31, -0.66], ["O", 2.46, -2.04, -1.08]], "-1": [["Zr", 0.01, -2.34, -0.83], ["O", 0.01, 2.56, -0.43], ["Zr", 0.01, 1.29, -2.3], ["Si", 0.01, 2.36, 1.21], ["O", -1.22, 1.51, 1.96], ["O", 1.23, 1.5, 1.96], ["O", 0.01, -0.88, -2.68], ["O", -1.23, -2.28, 1.2], ["O", 1.24, -2.28, 1.2], ["O", -2.08, 1.28, -1.84], ["O", 2.09, 1.28, -1.84], ["Si", 0.01, -2.17, 2.25], ["O", -2.07, -2.14, -1.18], ["O", 2.08, -2.14, -1.18], ["O", -3.24, 0.04, 0.33], ["O", 3.25, 0.04, 0.33]]}}}, "notes": {"on all the methods": ["Charges from +1 to −1 were calculated, in a supercell of 96 atoms whose images lie 11.1 Å apart. There, at one mean-value k-point, away from Γ, VASP relaxed 43 defect structures with PBEsol, and then, with r²SCAN, the best at each charge that the defect held. A relaxation stops, often at its first step in the second functional, once it is predicted to gain under 4 meV more in the first or 8 meV in the second (16 after its first step), and that gain is counted. One that runs out of steps may have up to 50 meV left. The size correction (after Kumagai and Oba) uses a static permittivity of 11.9 to 12.6 by axis. Of the structures in PBEsol, 28 began from random distortions, at charges of +1, 0 and −1. Where PBEsol left other forms near the best there, the lowest few were relaxed in r²SCAN too. Last, three in PBEsol began from the best structure of a nearby charge. That stage found no clearly lower state that is counted.", "Only the nearest neighbours are listed, so longer bonds may be left out.", "Every value leaves out spin–orbit coupling, which in r²SCAN hardly changes the host's gap.", "The host was relaxed with its symmetry kept. On a coarser k-mesh that both codes took, VASP's gap with the supercell's PAW files differs from our DFT code's in HSE06 by +0.007 eV (+0.1%), and in DD-RSH-CAM by +0.024 eV (+0.3%).", "DD-RSH-CAM's share of exact exchange comes from the electronic permittivity in r²SCAN, and wasn't made self-consistent. Fitted to the screening in the random-phase approximation on r²SCAN's bands, its inverse range is 1.47 Å⁻¹.", "The search can still miss a lower structure. In 91 settled defects of a random sample, twelve further random starting structures at each charge that they held lowered the least energy at some Fermi level by over 0.1 eV in 11, in r²SCAN's first supercell. The median of those falls was 0.4 eV (17% of the gap), and the largest 1.9 eV. Counting unstable charges too, 27 of 424 states fell by over 0.1 eV. This record's values include no such further random structures.", "To scale any error here, 0.1 eV is 1.6% of this crystal's gap in HSE06. The tests and other runs of ours that the methods' notes cite mostly used earlier builds of the programs."], "on r²SCAN": ["Aligned by the mean electrostatic potential, HSE06's valence-band top lies 0.82 eV below r²SCAN's, and its conduction-band bottom 0.40 eV above r²SCAN's, whose gap is 5.23 eV with the supercell's settings. Unless it is said below, a deep level stays put while those edges move, so its depth changes by that edge's shift.", "With r²SCAN, VASP also relaxed the states that are stable or nearly so in a larger supercell, of 252 atoms whose images lie 14.5 Å apart, and corrected them likewise. That changed their energies by −0.14 eV at +1, −0.15 eV at 0 and −0.14 eV at −1. The results include those changes, while the structures and the relaxation that follows a capture are the first cell's. Any other charge takes the change of the nearest one that was repeated. Counting from the valence-band top, the first cell alone gave (+1/−1) at 4.86 eV. A still larger cell might move the formation energy by up to as much again, either way.", "The level (+1/−1) takes more than one electron at once (negative U), and there the charge 0 lies 0.18 eV higher.", "At a charge of +1, it has 1 Si at 2.17 Å and 2 Zr at 2.49 to 2.67 Å, where O had 1 Si at 1.62 Å and 2 Zr at 2.14 to 2.27 Å, and lies 0.4 Å off the site.", "At a charge of −1 the defect can capture a hole from the valence-band top, which frees 4.68 eV. The atoms then move, by 1.9 amu^½ Å in mass-weighted distance, and give 1.55 eV to phonons, so the emission peaks at 3.13 eV. Of that relaxation, 0.27 eV is the correction for the cell's size, mostly for the ions' polarisation beyond it. The motion and its forces are only those within the cell. By the forces that set off that motion, the phonons' mean energy is 83 meV, and so the Huang–Rhys factor is 19. That makes the band 0.84 eV wide at half its height in the cold, and 0.88 eV at 300 K. The two states' parabolas cross 1.6 eV up, which is the classical barrier to capture without light. Any error in HSE06's gap passes into these energies. This capture is at the level (0/−1), 4.68 eV above the valence-band top and 1.77 eV below the conduction-band bottom. That isn't among the levels above, since the state at a charge of 0 misses being stable by 0.18 eV where it comes nearest. In that state, with one unpaired electron and 35% of the atoms' spin on one Si, it has 2 Zr at 2.49 to 2.64 Å, 1 Si at 2.50 Å and 8 O at 2.61 to 3.04 Å, where O had 1 Si at 1.62 Å, 2 Zr at 2.14 to 2.27 Å and 8 O at 2.44 to 2.85 Å, and lies 0.3 Å off the site, and one Si atom has moved 1.1 Å away from the defect's site. Stiff modes rule the phonons' mean energy, so the Huang–Rhys factor is a lower bound. The hole is taken from its band's edge, though by this method it first traps itself in this crystal, by 0.32 eV, which would lower the zero-phonon line by as much. In our tests of an earlier version of this method in GaN, emission peaks were 0.15 to 0.9 eV too low, or 4 to 26% of its gap.", "Br₂ and O₂ are taken as no richer than at 1000 K and 1 bar, and all else is at 0 K.", "The supercell's shape and volume were held, and the strain around this Br reaches its images, so the formation energies may be too high or too low.", "HSE06 often makes so wide a gap too narrow, by a few tenths of an eV or, in the widest, by over 2 eV, so levels may lie further from one edge or both than is given, and one just inside the true gap may be missed. The edges' error also passes into the formation energies of charged states, and of those with a shallow or localised carrier.", "The chemical potentials rest on energies at 0 K in r²SCAN, by our DFT code, of the elements, the host and any competing phases, each relaxed within its symmetry and searched for lower magnetic states in small cells. Those phases were picked from lists of known and predicted crystals by earlier calculations and learned potentials' estimates, so one may have been missed. Unmeasured cells that seem to be only the host with a little of the guest weren't counted.", "The formation energy depends only on the difference between the two chemical potentials, and other pairs may give the same.", "The potentials depend on a compound of which our lists have no measured structure. If it isn't really so stable, the defect would usually cost less.", "Between the charges +1 and −1 this Br's Bader charge changes by only 0.11 e, so the carriers that make that difference probably lie mostly on the host's atoms."], "on HSE06": ["Our DFT code then relaxed the perfect cell and four of the defect's structures in HSE06, on the same lattice. The perfect cell's atoms moved by up to 0.01 Å, which gained 0.01 eV, and the defect's structures were given the same moves beforehand. The valence-band top and the gap of 6.46 eV are HSE06's by our DFT code for the crystal's own cell, whose atoms were relaxed likewise, but on a k-mesh and with its symmetry kept. That widened the gap by 0.01 eV.", "At each structure's end our DFT code searched for a lower electronic state, with the net spin free. The atoms were held in that search, so it can miss a state that is lower only once they have moved. For the states that count it found none more than 0.03 eV lower.", "With r²SCAN, VASP also relaxed the states that are stable or nearly so in a larger supercell, of 252 atoms whose images lie 14.5 Å apart, and corrected them likewise. That changed their energies by −0.14 eV at +1, −0.15 eV at 0 and −0.14 eV at −1. HSE06 wasn't run in that cell, and its energies at those charges are given the same changes. Any other charge takes the change of the nearest one that was repeated.", "As the Fermi level rises through the gap, the defect's charge goes from +1 to −1. (+1/−1) lies 4.90 eV above the valence-band top and 1.56 eV below the conduction-band bottom. It takes more than one electron at once (negative U), and there the charge 0 lies 0.27 eV higher.", "Counting from the valence-band top, the study from r²SCAN's energies, in HSE06's gap of 6.45 eV on r²SCAN's structure, has (+1/−1) at 4.86 eV.", "At a charge of +1, it has 1 Si at 2.17 Å and 2 Zr at 2.50 to 2.66 Å, where O had 1 Si at 1.62 Å and 2 Zr at 2.14 to 2.27 Å, and lies 0.4 Å off the site.", "The defect's own relaxation in HSE06 gained 0.02 eV at +1, 0.01 eV at 0 and 0.01 eV at −1.", "The following capture's numbers are only for information, and aren't settled, since one of its two states isn't counted as stable. At a charge of −1 the defect can capture a hole from the valence-band top, which frees 4.63 eV. The atoms then move, by 1.9 amu^½ Å in mass-weighted distance, and give 1.60 eV to phonons, so the emission peaks at 3.03 eV. Of that relaxation, 0.28 eV is the correction for the cell's size, mostly for the ions' polarisation beyond it. The motion and its forces are only those within the cell. By the forces that set off that motion, the phonons' mean energy is 85 meV, and so the Huang–Rhys factor is 19. That makes the band 0.87 eV wide at half its height in the cold, and 0.90 eV at 300 K. The two states' parabolas cross 1.4 eV up, which is the classical barrier to capture without light. Any error in HSE06's gap passes into these energies. This capture is at the level (0/−1), 4.63 eV above the valence-band top and 1.83 eV below the conduction-band bottom. That isn't among the levels above, since the state at a charge of 0 misses being stable by 0.27 eV where it comes nearest. In that state, with one unpaired electron and 35% of the atoms' spin on one Si, it has 2 Zr at 2.49 to 2.64 Å, 1 Si at 2.49 Å and 6 O at 2.60 to 2.85 Å, where O had 1 Si at 1.62 Å, 2 Zr at 2.14 to 2.27 Å and 6 O at 2.43 to 2.85 Å, and lies 0.3 Å off the site, and one Si atom has moved 1.1 Å away from the defect's site.", "HSE06 often makes so wide a gap too narrow, by a few tenths of an eV or, in the widest, by over 2 eV, so levels may lie further from one edge or both than is given, and one just inside the true gap may be missed."], "on DD-RSH-CAM": ["Our DFT code then relaxed the perfect cell and four of the defect's structures in DD-RSH-CAM, on the same lattice. The perfect cell's atoms moved by up to 0.01 Å, which gained 0.12 eV, and the defect's structures were given the same moves beforehand. The valence-band top and the gap of 8.00 eV are DD-RSH-CAM's by our DFT code for the crystal's own cell, whose atoms were relaxed likewise, but on a k-mesh and with its symmetry kept. That narrowed the gap by 0.01 eV. DD-RSH-CAM's share of exact exchange falls from 100% at short range to 26% at long range, which is the inverse of the crystal's electronic permittivity, and is half way between at 0.3 Å. Where a band edge is made of d levels whose shell isn't full, DD-RSH-CAM's gap can be far too wide: by 1 to 3 eV in the monoxides from MnO to NiO (Liu et al., 2020, J. Phys.: Condens. Matter 32, 015502). In our tests it is 0.7 eV too wide in TiO₂, whose shell is empty, and in LiCoO₂, whose cobalt has no moment, it is 6.5 eV where HSE06 gives 4.2.", "At each structure's end our DFT code searched for a lower electronic state, with the net spin free. The atoms were held in that search, so it can miss a state that is lower only once they have moved. For the states that count it found none more than 0.03 eV lower.", "With r²SCAN, VASP also relaxed the states that are stable or nearly so in a larger supercell, of 252 atoms whose images lie 14.5 Å apart, and corrected them likewise. That changed their energies by −0.14 eV at +1, −0.15 eV at 0 and −0.14 eV at −1. DD-RSH-CAM wasn't run in that cell, and its energies at those charges are given the same changes. Any other charge takes the change of the nearest one that was repeated.", "As the Fermi level rises through the gap, the defect's charge goes from +1 to −1. (+1/−1) lies 6.03 eV above the valence-band top and 1.96 eV below the conduction-band bottom. It takes more than one electron at once (negative U), and there the charge 0 lies 0.27 eV higher.", "Counting from the valence-band top, the study from r²SCAN's energies, in HSE06's gap of 6.4 eV, has (+1/−1) at 4.86 eV. That puts (+1/−1) 1.59 eV below HSE06's conduction-band bottom.", "At a charge of +1, it has 1 Si at 2.16 Å and 2 Zr at 2.50 to 2.65 Å, where O had 1 Si at 1.62 Å and 2 Zr at 2.15 to 2.27 Å, and lies 0.3 Å off the site.", "The defect's own relaxation in DD-RSH-CAM gained 0.06 eV at +1, 0.03 eV at 0 and 0.04 eV at −1.", "The following capture's numbers are only for information, and aren't settled, since one of its two states isn't counted as stable. At a charge of −1 the defect can capture a hole from the valence-band top, which frees 5.76 eV. The atoms then move, by 1.9 amu^½ Å in mass-weighted distance, and give 1.74 eV to phonons, so the emission peaks at 4.03 eV. Of that relaxation, 0.28 eV is the correction for the cell's size, mostly for the ions' polarisation beyond it. The motion and its forces are only those within the cell. By the forces that set off that motion, the phonons' mean energy is 89 meV, and so the Huang–Rhys factor is 20. That makes the band 0.92 eV wide at half its height in the cold, and 0.95 eV at 300 K. The two states' parabolas cross 2.3 eV up, which is the classical barrier to capture without light. Any error in DD-RSH-CAM's gap passes into these energies. This capture is at the level (0/−1), 5.76 eV above the valence-band top and 2.24 eV below the conduction-band bottom. That isn't among the levels above, since the state at a charge of 0 misses being stable by 0.27 eV where it comes nearest. In that state, with one unpaired electron and 36% of the atoms' spin on one Si, it has 2 Zr at 2.49 to 2.64 Å, 1 Si at 2.49 Å and 6 O at 2.60 to 2.85 Å, where O had 1 Si at 1.62 Å, 2 Zr at 2.15 to 2.27 Å and 6 O at 2.41 to 2.85 Å, and lies 0.3 Å off the site, and one Si atom has moved 1.0 Å away from the defect's site."]}, "run_times": ["HSE06 single point, with a search for lower states, in our DFT code, 2 runs (96 atoms): 385 to 539 s each on 8 vCPUs (AMD EPYC, Intel Xeon).", "HSE06 relaxation, with a search for lower states, in our DFT code, 5 runs (96 atoms): 219 to 3,979 s each on 8 vCPUs (AMD EPYC, Intel Xeon).", "HSE06 band edges of the host in our DFT code (12 atoms): 14 s on 16 vCPUs (AMD EPYC).", "HSE06 relaxation of the host's own cell in our DFT code (12 atoms): 37 s on 8 vCPUs (Intel Xeon).", "HSE06 band edges of the host in our DFT code (12 atoms): 145 s on 8 vCPUs (Intel Xeon).", "DD-RSH-CAM single point, with a search for lower states, in our DFT code, 2 runs (96 atoms): 680 to 752 s each on 8 vCPUs (AMD EPYC, Intel Xeon).", "DD-RSH-CAM relaxation, with a search for lower states, in our DFT code, 5 runs (96 atoms): 500 to 9,678 s each on 8 vCPUs (AMD EPYC, Intel Xeon).", "DD-RSH-CAM band edges of the host in our DFT code (12 atoms): 18 s on 16 vCPUs (AMD EPYC).", "DD-RSH-CAM relaxation of the host's own cell in our DFT code (12 atoms): 68 s on 8 vCPUs (AMD EPYC).", "DD-RSH-CAM band edges of the host in our DFT code (12 atoms): 216 s on 8 vCPUs (Intel Xeon).", "HSE06 single point of a reference in our DFT code, 2 runs (2 to 4 atoms): 10 to 15 s each on 8 vCPUs (AMD EPYC).", "r²SCAN single point, with a search for lower states, in our DFT code, 3 runs (96 atoms): 43 to 72 s each on 8 vCPUs (AMD EPYC, Intel Xeon).", "r²SCAN single point of a reference in our DFT code, 2 runs (2 to 4 atoms): 4 to 9 s each on 8 vCPUs (AMD EPYC, Intel Xeon).", "G₀W₀ of the host in our DFT code (12 atoms): 8 s on 16 vCPUs (AMD EPYC).", "G₀W₀ of a doped supercell in our DFT code, 2 runs (96 atoms): 101 to 107 s each on 16 vCPUs (AMD EPYC)."]}